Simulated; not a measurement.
{"subject": "Segregation of B to the coincidence interface of Rh(111) with Ti(0001)", "series": ["Guests at the coincidence interface of Rh(111) with Ti(0001), in which the guest changes", "B at the interfaces of Rh (fcc), in which the other material or the faces that meet changes"], "method": "Plane-wave PAW r²SCAN, at a cutoff of 450 eV, with no spin–orbit coupling, zero-point energy or entropy. The periodic cell has 148 sites and one guest for every 1.00 nm² of the interface, 10.7 Å from its images. Its size is fixed, and its second interface, whose atoms are held, is 13.2 Å away across the Rh. The learned potential PET-MAD proposed forms at the interface from 72 starts. r²SCAN relaxed 7 of those forms, mostly the likeliest to be lowest. The perfect crystal, in a cell of 108 sites, was searched likewise. The starts had the guest both on sites and in holes, and an atom that it replaces goes to the perfect crystal. A guest beside a vacancy wasn't tried, and a large one may lie lower there. Nor was it tried on the sites of the Ti or inside that, where it may lie lower. Relaxations ran to 0.015 eV/Å, looser than the program's default, on 4 k-points with a Gaussian smearing of 0.25 eV. Each energy is a single point on 25 k-points, at a smearing of 0.15 eV, with a search for lower electronic states, extrapolated to no smearing. In those the program solves a few k-points and interpolates to the rest, which isn't its default, and the search's trials take a coarser mesh. The other cells' meshes are about as dense. The other methods are such single points on r²SCAN's lowest structures, scaled to their own volume of Rh: PBEsol (360 eV, lengths × 0.9943) and RPBE (360 eV, lengths × 1.0142). Neighbours are an element's atoms up to 1.25 times as far as its nearest. A Bader charge is left out where the program warned that the basins are ill-defined. A segregation energy is a form's energy less that of the guest's lowest form in the perfect crystal, so a negative one means that the interface binds it. Whether the guest would dissolve or precipitate isn't tested.", "known_errors": "In our tests on 6 cases at interfaces, twice the area moved the lowest segregation energy by 0.04 eV on average (8% of the mean size, and at most 0.11 eV), and the change in the work of separation by 0.07 eV on average (8% of the mean size, and at most 0.18 eV). Harder searches on other potentials found a form over 0.05 eV lower, in the bulk or at the interface, in none of 20 random cases, and on the faces in 4 of 20. None of those tests had a compound wire or SiO2. ", "lab_check": "Too few measurements could be compared to pass or fail our segregation energies at interfaces. Against the only one, a loosely measured enthalpy at Al's interface with Al₂O₃, r²SCAN bound the guest too weakly, by 57% of the measured size.", "clean_interface": {"method": "r²SCAN", "surface_cells_of_wire_and_partner": [16, 13], "angle_between_their_shortest_lattice_vectors_deg": 13.9, "wire_strain_percent": 0, "partner_principal_strains_percent": [1.6, 1.6], "wire_thickness_A": 13.2, "partner_thickness_A": 9.0, "wire_atoms_in_a_full_layer": 16, "wire_atoms_added_at_the_interface": 0, "wires_outer_layers": [{"atoms": 16, "spacing_from_the_partners_first_layer_A": 2.08}], "pairs_across_the_interface": {"Rh-Ti": {"shortest_A": 2.28, "within_3.62_A": {"pairs_per_nm2": 54.0, "mean_A": 2.86}}}, "work_of_separation_J_m2": 5.47, "work_of_parting_one_layer_within_the_wire_J_m2": 3.25, "found_by": "learned potentials' searches over translations and the number of the wire's atoms, with the lowest forms relaxed in r²SCAN. The orientation and termination were chosen, and the interface was kept sharp."}, "doubts": ["Some of these results are doubtful; see the notes after them."], "in_the_perfect_crystal": [{"form": "interstitial", "r²SCAN": {"nearest_site_of_the_clean_cell_A": 1.9, "guest_to_neighbours_A": {"Rh": [2.03, 2.03, 2.03, 2.03, 2.03, 2.03]}, "guest_Voronoi_volume_A3": 8.3, "largest_move_of_the_host_A": 0.13, "guest_Bader_charge_e": 0.31, "guest_Hirshfeld_moment_muB": 0.0}, "PBEsol": {"guest_Hirshfeld_moment_muB": 0.0}, "RPBE": {"guest_Hirshfeld_moment_muB": 0.0}}, {"form": "in place of Rh", "r²SCAN": {"site_without_the_guest": {"neighbours": "12 Rh at a mean 2.69 Å", "Voronoi_volume_A3": 13.7}, "guest_off_that_site_A": 1.31, "guest_to_neighbours_A": {"Rh": [2.03, 2.03, 2.03, 2.03, 2.49]}, "guest_Voronoi_volume_A3": 12.1, "largest_move_of_the_host_A": 0.06, "guest_Bader_charge_e": 0.33, "guest_Hirshfeld_moment_muB": 0.0, "above_the_lowest_eV": 1.23}}], "at_the_interface": [{"form": "interstitial, 2.2 Å from the plane", "such_places_per_nm2": 3.0, "r²SCAN": {"nearest_site_of_the_clean_cell_A": 1.9, "guest_to_neighbours_A": {"Rh": [2.01, 2.02, 2.03, 2.06, 2.07, 2.08]}, "guest_Voronoi_volume_A3": 8.6, "largest_move_of_the_host_A": 0.15, "guest_Bader_charge_e": 0.25, "guest_Hirshfeld_moment_muB": 0.0, "segregation_energy_eV": -0.24}, "PBEsol": {"guest_Hirshfeld_moment_muB": 0.0}, "RPBE": {"guest_Hirshfeld_moment_muB": 0.0}}, {"form": "interstitial, 2.2 Å from the plane", "such_places_per_nm2": 3.0, "r²SCAN": {"nearest_site_of_the_clean_cell_A": 1.87, "guest_to_neighbours_A": {"Rh": [2.01, 2.03, 2.03, 2.05, 2.07, 2.08]}, "guest_Voronoi_volume_A3": 8.6, "largest_move_of_the_host_A": 0.21, "guest_Bader_charge_e": 0.25, "guest_Hirshfeld_moment_muB": 0.0, "segregation_energy_eV": -0.15}}, {"form": "interstitial, 2.2 Å from the plane", "such_places_per_nm2": 3.0, "r²SCAN": {"nearest_site_of_the_clean_cell_A": 1.86, "guest_to_neighbours_A": {"Rh": [2.0, 2.03, 2.05, 2.06, 2.07, 2.08]}, "guest_Voronoi_volume_A3": 8.6, "largest_move_of_the_host_A": 0.16, "guest_Hirshfeld_moment_muB": 0.0, "segregation_energy_eV": -0.15}}, {"form": "interstitial, 2.2 Å from the plane", "such_places_per_nm2": 3.0, "r²SCAN": {"nearest_site_of_the_clean_cell_A": 1.84, "guest_to_neighbours_A": {"Rh": [2.01, 2.02, 2.04, 2.05, 2.08, 2.1]}, "guest_Voronoi_volume_A3": 8.6, "largest_move_of_the_host_A": 0.23, "guest_Hirshfeld_moment_muB": 0.0, "segregation_energy_eV": -0.13}}, {"form": "interstitial, 2.2 Å from the plane", "such_places_per_nm2": 1.0, "r²SCAN": {"nearest_site_of_the_clean_cell_A": 1.9, "guest_to_neighbours_A": {"Rh": [2.01, 2.01, 2.01, 2.07, 2.07, 2.07]}, "guest_Voronoi_volume_A3": 8.5, "largest_move_of_the_host_A": 0.15, "guest_Hirshfeld_moment_muB": 0.0, "segregation_energy_eV": 0.01}}, {"form": "interstitial, 2.2 Å from the plane", "such_places_per_nm2": 3.0, "r²SCAN": {"nearest_site_of_the_clean_cell_A": 1.85, "guest_to_neighbours_A": {"Rh": [1.99, 2.03, 2.04, 2.04, 2.07, 2.08]}, "guest_Voronoi_volume_A3": 8.5, "largest_move_of_the_host_A": 0.2, "guest_Bader_charge_e": 0.26, "guest_Hirshfeld_moment_muB": 0.0, "segregation_energy_eV": 0.01}}], "lowest_form": {"segregation_energy_eV": {"r²SCAN": -0.24, "PBEsol": -0.3, "RPBE": -0.21}, "agreement": "The methods agree on the sign. In r²SCAN, PBEsol and RPBE the interface binds the guest. They span 0.09 eV, or 30% of the largest."}, "cohesion": {"method": "The cell is parted between its two materials by 13 Å of vacuum, with a dipole correction, and relaxed. The change in the work of separation is the guest's energy on the faces less that in its lowest form at the interface (Rice and Wang's measure), so a positive one strengthens it and a negative one embrittles it. This is ideal brittle parting, with no plasticity, and it matters only as far as the guest gathers there. r²SCAN relaxed 7 of the potential's forms on the faces. The two materials stay joined at the cell's second interface.", "lab_check": "This sort missed its lab check, of the sign of a guest's effect on adhesion. With the guest in the lowest form that counted on either face, r²SCAN (in some cases r²SCAN+rVV10) had the right sign in 12 of 13 cases where it lowers a measured adhesion, and in 6 of 11 where it raises one (3 of 11 before we found values on oxides' faces unsound, and stopped counting them). With the guest kept on the wire's face those were 9 of 13 and 9 of 11. Most of the measurements are loose, and a bare face can be far more reactive than a real one.", "doubts": ["Some of these results are doubtful; see the notes after them."], "with_the_guest_on_the_face_of_the_wire": {"form": "added, 0.9 Å beneath the outermost plane of the face of Rh", "r²SCAN": {"guest_to_neighbours_A": {"Rh": [2.01, 2.01, 2.01, 2.07, 2.07, 2.08]}, "guest_Voronoi_volume_A3": 8.5, "largest_move_of_the_host_A": 0.25, "guest_Bader_charge_e": 0.33, "guest_Hirshfeld_moment_muB": 0.0, "change_in_work_function_eV": 0.0, "segregation_energy_eV": -0.34}, "PBEsol": {"guest_Hirshfeld_moment_muB": 0.0}, "RPBE": {"guest_Hirshfeld_moment_muB": 0.0}, "change_in_work_of_separation_eV_per_guest": {"r²SCAN": -0.1, "PBEsol": -0.02, "RPBE": -0.05}, "at_this_coverage": {"r²SCAN": {"J_m2": -0.02, "percent_of_the_clean_work": -0.3}}, "agreement": "In r²SCAN it lowers the work of separation of the interface. In PBEsol and RPBE the value is within 0.05 eV of zero. They span 0.08 eV, or 80% of the largest."}, "with_the_guest_on_the_face_of_the_other_material": {"form": "added, 0.9 Å beyond the outermost plane of the face of Ti", "r²SCAN": {"guest_to_neighbours_A": {"Ti": [2.11, 2.11, 2.11]}, "largest_move_of_the_host_A": 0.21, "guest_Hirshfeld_moment_muB": 0.08, "change_in_work_function_eV": 0.29, "segregation_energy_eV": 0.9}, "PBEsol": {"guest_Hirshfeld_moment_muB": 0.0}, "RPBE": {"guest_Hirshfeld_moment_muB": 0.03}, "change_in_work_of_separation_eV_per_guest": {"r²SCAN": 1.14, "PBEsol": 0.93, "RPBE": 1.02}, "at_this_coverage": {"r²SCAN": {"J_m2": 0.18, "percent_of_the_clean_work": 3.3}}, "agreement": "The methods agree on the sign. In r²SCAN, PBEsol and RPBE it raises the work of this parting, which isn't the easiest. They span 0.21 eV, or 18% of the largest."}, "notes_on_the_results": {"doubts": ["A form on the Ti that relaxed about 1.0 eV lower than the one given there isn't counted, since in it the guest has sunk into the other material, or displaced one of its atoms.", "In r²SCAN, PBEsol and RPBE, on the faces, the cell without the guest is magnetic, and the guest can change its moments.", "The clean Rh parts more easily within itself, so this isn't where the joint would break, and its own atoms may also gain by staying on the other face."]}}, "structure": {"about": "The lowest form at the interface, relaxed in r²SCAN, in Å, from the guest outwards. The interface is normal to z.", "cell": [[10.749, 0.0, 0.0], [-5.375, 9.309, 0.0], [-5.375, 3.103, 22.149]], "atoms": "B 0.00 0.00 0.00; Rh -1.41 -0.82 -1.18; Rh 0.02 1.63 -1.19; Rh 1.45 -0.80 -1.18; Rh 0.14 -1.62 1.26; Rh -1.44 0.78 1.27; Rh 1.41 0.82 1.30; Rh -0.05 3.07 1.17; Rh 0.05 -3.11 -1.16; Rh -2.71 1.54 -1.17; Rh 2.71 1.59 -1.13; Rh -2.71 -1.54 1.21; Rh 0.02 0.00 -3.36; Rh 2.83 -1.54 1.20; Ti -0.22 1.31 3.30; Ti 1.70 -0.91 3.28; Ti -1.21 -1.60 3.27; Rh -1.29 -3.77 1.13; Rh -2.74 3.08 1.00; Rh -2.67 -3.10 -1.12; Rh -1.34 3.87 -1.16; Rh -4.04 -0.76 -1.11; Rh 1.35 3.88 -1.12; Rh 4.06 -0.73 -1.11; Rh 1.46 -3.88 1.05; Rh -1.32 -2.32 -3.34; Rh -2.68 0.01 -3.34; Rh 2.74 -3.09 -1.15; Rh -1.34 2.32 -3.35; Rh 1.37 -2.32 -3.34; Rh 2.71 0.03 -3.33; Rh 4.04 0.90 1.18; Rh 1.36 2.33 -3.34; Rh 2.66 3.18 1.20; Rh -4.09 0.80 1.17; Ti -3.14 0.50 3.31; Ti 2.65 1.89 3.33; Ti 0.80 -3.79 3.24; Ti -2.26 3.46 3.20; Ti 0.61 4.12 3.21; Ti 0.09 -0.43 5.52; Ti 4.64 -0.28 3.20; Ti -4.03 -2.37 3.29; Rh 0.01 -4.64 -3.35; Rh -4.02 3.89 -1.20; Rh -5.38 1.59 -1.14; Rh -4.03 2.33 -3.35; Rh 4.06 -2.31 -3.33; Rh 0.02 -1.53 -5.53; Rh -1.34 0.78 -5.52; Rh 4.04 2.35 -3.33; Rh 1.36 0.78 -5.52; Rh 5.43 -1.56 1.17; Ti 3.74 -3.01 3.23; Rh 4.11 -3.94 1.12; Ti -1.96 1.73 5.51; Ti 0.97 2.46 5.53; Ti 3.02 0.24 5.52; Rh 5.40 -3.10 -1.12; Rh -2.68 -1.54 -5.52; Rh 5.39 0.01 -3.33; Rh 2.71 -4.64 -3.35; Rh 0.03 3.11 -5.52; Rh 2.71 -1.55 -5.52; Ti -2.80 -1.15 5.57; Rh -5.38 3.23 1.06; Ti 2.17 -2.62 5.50; Ti -0.74 -3.28 5.53; Ti -5.20 2.50 3.22; Rh -1.33 -3.86 -5.52; Rh -2.67 3.10 -5.51; Rh 1.37 -3.87 -5.51; Rh -4.04 0.78 -5.52; Rh 4.04 0.78 -5.52; Rh 2.71 3.12 -5.52; Ti -1.07 4.58 5.50; Ti -4.89 0.95 5.53; Ti 5.06 -1.89 5.53; Ti -4.00 3.84 5.46; Rh 5.39 -4.65 -3.33; Rh 6.76 -3.84 1.17; Rh 6.73 -2.32 -3.33; Rh 5.39 -1.55 -5.52; Rh 0.01 1.54 -7.71; Rh 4.06 -3.88 -5.51; Rh -6.73 3.91 -1.15; Rh -1.35 -0.76 -7.72; Rh 1.37 -0.77 -7.71; Ti -0.31 1.27 7.85; Ti 1.74 -0.93 7.85; Ti -1.15 -1.62 7.86; Rh 0.02 -3.06 -7.68; Rh -2.71 1.55 -7.69; Rh -5.37 3.11 -5.51; Rh 2.70 1.57 -7.71; Ti -3.18 0.59 7.83; Ti 2.64 1.95 7.85; Rh 2.73 -3.13 -7.68; Rh 4.05 -0.80 -7.71; Ti -2.34 3.41 7.79; Ti 0.55 4.14 7.85; Ti -4.03 -2.34 7.88; Ti 3.79 -3.07 7.81; Ti -7.33 4.70 3.22; Ti -6.85 3.17 5.50; Rh 1.36 -5.43 -7.65; Rh 5.35 1.54 -7.69; Rh 6.74 -3.87 -5.52; Ti -5.24 2.65 7.80; Rh 8.07 -4.64 -3.33; Rh 5.41 -3.11 -7.71; Ti -6.07 -0.23 7.85; Rh 0.05 0.00 -10.00; Ti 0.09 -0.34 10.09; Rh 6.71 -0.78 -7.71; Rh 4.08 -5.45 -7.68; Rh -1.37 2.23 -9.96; Rh 1.46 -2.32 -9.96; Rh -1.28 -2.25 -10.00; Rh 1.34 2.29 -10.00; Rh 2.68 0.03 -10.00; Rh -2.77 0.03 -9.99; Ti 1.03 2.43 10.09; Ti -1.94 1.81 10.12; Ti 2.95 0.23 10.09; Ti -2.83 -0.99 10.11; Ti -4.46 5.54 7.80; Ti -0.70 -3.17 10.10; Ti 2.11 -2.60 10.12; Rh 0.09 -4.58 -9.87; Rh -4.12 2.35 -9.87; Rh 3.99 2.40 -9.96; Rh 4.07 -2.43 -9.99; Ti -1.03 4.52 10.10; Ti -4.95 0.97 10.10; Rh 2.73 -4.76 -9.87; Rh 5.29 0.00 -10.00; Ti -4.02 3.88 10.04; Rh 8.08 -3.08 -7.71; Rh 6.76 -5.41 -7.71; Ti -7.29 4.79 7.82; Ti -8.94 5.28 5.53; Ti -5.77 -1.98 10.11; Rh 6.73 -2.33 -10.02; Rh 5.44 -4.74 -10.00; Ti -6.84 3.11 10.12; Rh 9.43 -5.39 -7.69; Rh 8.15 -4.59 -9.99; Ti -8.82 5.28 10.11"}, "notes_on_the_results": {"doubts": ["Some forms at the interface were set aside, since their host stayed below the clean cell's energy without the guest. So that cell isn't its own lowest form."]}, "run_times": ["relaxations with the learned potential PET-MAD, which propose the guest's sites, 4 runs (108 to 148 atoms): 91 to 496 s each on 16 vCPUs (AMD EPYC, Intel Xeon).", "r²SCAN relaxation, 13 runs (108 to 149 atoms): 100 to 2,337 s each on 8 vCPUs (AMD EPYC, AMD EPYC 9755, Intel Xeon).", "r²SCAN single point, with a search for lower electronic states, in the DFT code, 3 runs (108 to 148 atoms): 33 to 48 s each on one H200.", "r²SCAN single point, with a search for lower electronic states, in the DFT code, 9 runs (109 to 149 atoms): 34 to 96 s each on one H100.", "PBEsol stresses of the perfect crystal, for its lattice, in the DFT code (1 atoms): 6 s on 16 vCPUs (AMD EPYC).", "PBEsol single point, with a search for lower electronic states, in the DFT code, 2 runs (108 to 109 atoms): 144 to 432 s each on 8 vCPUs (AMD EPYC).", "RPBE stresses of the perfect crystal, for its lattice, in the DFT code (1 atoms): 5 s on 16 vCPUs (AMD EPYC).", "RPBE single point, with a search for lower electronic states, in the DFT code, 2 runs (108 to 109 atoms): 247 to 432 s each on 8 vCPUs (AMD EPYC).", "r²SCAN single point, with a search for lower electronic states, in the DFT code (148 atoms): 2,923 s on 16 vCPUs (AMD EPYC).", "PBEsol single point, with a search for lower electronic states, in the DFT code, 4 runs (148 to 149 atoms): 39 to 54 s each on one H100.", "PBEsol single point, with a search for lower electronic states, in the DFT code (148 atoms): 2,052 s on 16 vCPUs (Intel Xeon).", "RPBE single point, with a search for lower electronic states, in the DFT code, 4 runs (148 to 149 atoms): 31 to 45 s each on one H100.", "RPBE single point, with a search for lower electronic states, in the DFT code (148 atoms): 854 s on 16 vCPUs (AMD EPYC).", "r²SCAN relaxation (148 atoms): 29 s on one H200.", "r²SCAN relaxation, 8 runs (148 to 149 atoms): 32 to 164 s each on one H100."]}